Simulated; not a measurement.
{"series": "Guests in place of Rh at 0.0 and 5.2 Å in Rh(110)", "what_changes": "the guest", "about": "These values are gathered from the members' own records, and the series may have further members that aren't given here. A pair of members is compared in the methods that have both. The methods disagree on it if two put it in opposite orders, each by more than any stated margin, and it's otherwise too close to tell if one is within that margin. Signs are counted likewise. A percentage is null where the mean size is within the margin. Agreement between methods doesn't show that they're right.", "quantities": [{"quantity": "the formation energy at the inner site, in eV", "methods_and_checks": ["Plane-wave PAW DFT in VASP 6.6.1, with its usual datasets at 450 eV. rev-vdW-DF2 made the structures, from the proposals of the learned potential PET-MAD. RPBE, BEEF-vdW and r²SCAN+rVV10 are single points on those, with all lengths scaled to each one's own lattice. The face is an ideal one, in a small cell with no other defect, and energies are electronic unless they say otherwise. The outer site is that element's outermost, and the inner one the deepest that was calculated on the same sublattice, each with its depth under the face's outermost atoms. B, C, N, O, P, S, the halogens, Ga, As, In and Sb are counted from their hydrides less H2, H from H2, Mn from its free atom, and the rest from their solids. Our check against measurements, mostly quoted ones, had only lone atoms in pure metals, with no halogen and only two on a lattice site. It added the interstitials' zero-point energies. For the deepest H's energy against the enthalpy of solution in the bulk, in 14 cases (H), rev-vdW-DF2 was off by a mean 0.11 eV (24% of their mean size), and by 21% in the changes between them, which met our mark. The first figure is 42% in RPBE, 52% in BEEF-vdW and 23% in r²SCAN+rVV10. For the face's state against the deepest, beside the enthalpy of segregation, in 15 cases (C, S, Si and H), rev-vdW-DF2 was off by a mean 0.29 eV (23% of their mean size), and by 56% in the changes between them, which missed our mark. The first figure is 25% in RPBE, 25% in BEEF-vdW and 30% in r²SCAN+rVV10. Those on a lattice site were off by 0.70 eV (50%) and 0.75 eV (79%), against measurements that we had marked beforehand as weak."], "members": [{"member": "H", "note": "At 0.0 Å the guest lies 1.6 Å off the site, at the side of the vacancy, whose own cost these energies include. At 5.2 Å the guest lies 1.1 Å off the site, at the side of the vacancy, whose own cost these energies include.", "rev-vdW-DF2": 1.63, "RPBE": 1.53, "BEEF-vdW": 1.67, "r²SCAN+rVV10": 1.55}, {"member": "B", "note": "At 0.0 Å the guest lies 1.0 Å off the site, beside or over the vacancy, rather than in it. At 5.2 Å the guest lies 1.0 Å off the site, beside or over the vacancy, rather than in it.", "rev-vdW-DF2": -0.07, "RPBE": 0.02, "BEEF-vdW": 0.05, "r²SCAN+rVV10": -0.08}, {"member": "C", "note": "At 0.0 Å the guest lies 1.7 Å off the site, beside or over the vacancy, rather than in it. At 5.2 Å the guest lies 1.8 Å off the site, beside or over the vacancy, rather than in it.", "rev-vdW-DF2": 3.36, "RPBE": 3.42, "BEEF-vdW": 3.31, "r²SCAN+rVV10": 3.52}, {"member": "N", "note": "At 0.0 Å the guest lies 2.1 Å off the site, beside or over the vacancy, rather than in it. At 5.2 Å the guest lies 1.8 Å off the site, beside or over the vacancy, rather than in it. The state at 0.0 Å isn't the lowest that was found. A structure with the guest over 2.4 Å from the site lies 0.31 eV lower, in rev-vdW-DF2 on the structures' mesh, and such structures weren't sought for themselves. The state at 1.2 Å isn't the lowest that was found. A structure with one of the film's atoms moved by over 1.5 Å lies 0.77 eV lower, in rev-vdW-DF2 on the structures' mesh, and such structures weren't sought for themselves.", "rev-vdW-DF2": 3.39, "RPBE": 3.55, "BEEF-vdW": 3.42, "r²SCAN+rVV10": 3.54}, {"member": "O", "note": "At 0.0 Å the guest lies 1.8 Å off the site, beside or over the vacancy, rather than in it. At 5.2 Å the guest lies 0.9 Å off the site, beside or over the vacancy, rather than in it. The state at 1.2 Å isn't the lowest that was found. A structure with the guest over 2.4 Å from the site lies 0.05 eV lower, in rev-vdW-DF2 on the structures' mesh, and such structures weren't sought for themselves.", "rev-vdW-DF2": 3.48, "RPBE": 3.74, "BEEF-vdW": 3.48, "r²SCAN+rVV10": 3.5}, {"member": "F", "rev-vdW-DF2": 3.57, "RPBE": 3.77, "BEEF-vdW": 3.39, "r²SCAN+rVV10": 3.45}, {"member": "Mg"}, {"member": "Al", "note": "The state at 5.2 Å may be a magnet, as its test with spin gave no usable energy.", "rev-vdW-DF2": -1.87, "RPBE": -1.9, "BEEF-vdW": -1.93, "r²SCAN+rVV10": -2.0}, {"member": "Si", "RPBE": -1.35, "BEEF-vdW": -1.36, "r²SCAN+rVV10": -1.46}, {"member": "P"}, {"member": "S"}, {"member": "Cl", "rev-vdW-DF2": 3.3, "RPBE": 3.83, "BEEF-vdW": 3.4, "r²SCAN+rVV10": 3.46}, {"member": "Sc", "note": "The state at 5.2 Å may be a magnet, as its test with spin gave no usable energy.", "rev-vdW-DF2": -2.14, "RPBE": -2.01, "BEEF-vdW": -2.22, "r²SCAN+rVV10": -2.23}, {"member": "Ti", "rev-vdW-DF2": -2.49, "RPBE": -2.42, "BEEF-vdW": -2.46, "r²SCAN+rVV10": -2.65}, {"member": "Ni"}, {"member": "Cu", "rev-vdW-DF2": 0.3}, {"member": "Zn", "note": "The state at 4.0 Å may be a magnet, as its test with spin gave no usable energy."}, {"member": "Ge"}, {"member": "As"}, {"member": "Br", "rev-vdW-DF2": 3.0, "RPBE": 3.55, "BEEF-vdW": 3.08, "r²SCAN+rVV10": 3.27}, {"member": "Zr", "rev-vdW-DF2": -2.19, "RPBE": -2.17, "BEEF-vdW": -2.29, "r²SCAN+rVV10": -2.33}, {"member": "Nb", "rev-vdW-DF2": -1.89, "RPBE": -1.88, "BEEF-vdW": -1.9, "r²SCAN+rVV10": -2.02}, {"member": "Mo", "rev-vdW-DF2": -1.02, "RPBE": -0.98, "BEEF-vdW": -0.97, "r²SCAN+rVV10": -1.03}, {"member": "Ru", "rev-vdW-DF2": 0.02, "RPBE": 0.03, "BEEF-vdW": 0.04, "r²SCAN+rVV10": 0.04}, {"member": "Pd", "BEEF-vdW": 0.3}, {"member": "Ag", "rev-vdW-DF2": 1.09, "RPBE": 1.11, "BEEF-vdW": 1.09, "r²SCAN+rVV10": 1.1}, {"member": "In", "rev-vdW-DF2": -2.27, "RPBE": -1.89, "BEEF-vdW": -2.32, "r²SCAN+rVV10": -2.45}, {"member": "Sn", "note": "The state at 5.2 Å may be a magnet, as its test with spin gave no usable energy."}, {"member": "Sb", "rev-vdW-DF2": -1.76, "RPBE": -1.38, "BEEF-vdW": -1.87, "r²SCAN+rVV10": -1.88}, {"member": "I", "note": "At 0.0 Å the guest lies 1.5 Å off the site, beside or over the vacancy, rather than in it. The state at 0.0 Å isn't the lowest that was found. A structure with the guest over 2.4 Å from the site lies 0.21 eV lower, in rev-vdW-DF2 on the structures' mesh, and such structures weren't sought for themselves.", "rev-vdW-DF2": 2.21, "RPBE": 2.76, "BEEF-vdW": 2.2, "r²SCAN+rVV10": 2.42}, {"member": "Hf", "rev-vdW-DF2": -2.5, "RPBE": -2.45, "BEEF-vdW": -2.56, "r²SCAN+rVV10": -2.68}, {"member": "Ta", "rev-vdW-DF2": -2.11, "RPBE": -2.1, "BEEF-vdW": -2.13, "r²SCAN+rVV10": -2.23}, {"member": "W", "rev-vdW-DF2": -1.11, "RPBE": -1.07, "BEEF-vdW": -1.05, "r²SCAN+rVV10": -1.08}, {"member": "Ir", "rev-vdW-DF2": -0.06, "RPBE": -0.06, "BEEF-vdW": -0.04, "r²SCAN+rVV10": -0.06}, {"member": "Pt", "note": "The state at 0.0 Å may be a magnet, as its test with spin gave no usable energy.", "rev-vdW-DF2": -0.04, "RPBE": -0.05, "BEEF-vdW": -0.03, "r²SCAN+rVV10": -0.06}]}, {"quantity": "the energy at the outer site over that at the inner, in eV", "methods_and_checks": ["Plane-wave PAW DFT in VASP 6.6.1, with its usual datasets at 450 eV. rev-vdW-DF2 made the structures, from the proposals of the learned potential PET-MAD. RPBE, BEEF-vdW and r²SCAN+rVV10 are single points on those, with all lengths scaled to each one's own lattice. The face is an ideal one, in a small cell with no other defect, and energies are electronic unless they say otherwise. The outer site is that element's outermost, and the inner one the deepest that was calculated on the same sublattice, each with its depth under the face's outermost atoms. B, C, N, O, P, S, the halogens, Ga, As, In and Sb are counted from their hydrides less H2, H from H2, Mn from its free atom, and the rest from their solids. Our check against measurements, mostly quoted ones, had only lone atoms in pure metals, with no halogen and only two on a lattice site. It added the interstitials' zero-point energies. For the deepest H's energy against the enthalpy of solution in the bulk, in 14 cases (H), rev-vdW-DF2 was off by a mean 0.11 eV (24% of their mean size), and by 21% in the changes between them, which met our mark. The first figure is 42% in RPBE, 52% in BEEF-vdW and 23% in r²SCAN+rVV10. For the face's state against the deepest, beside the enthalpy of segregation, in 15 cases (C, S, Si and H), rev-vdW-DF2 was off by a mean 0.29 eV (23% of their mean size), and by 56% in the changes between them, which missed our mark. The first figure is 25% in RPBE, 25% in BEEF-vdW and 30% in r²SCAN+rVV10. Those on a lattice site were off by 0.70 eV (50%) and 0.75 eV (79%), against measurements that we had marked beforehand as weak."], "members": [{"member": "H", "note": "At 0.0 Å the guest lies 1.6 Å off the site, at the side of the vacancy, whose own cost these energies include. At 5.2 Å the guest lies 1.1 Å off the site, at the side of the vacancy, whose own cost these energies include.", "rev-vdW-DF2": -1.51, "RPBE": -1.31, "BEEF-vdW": -1.41, "r²SCAN+rVV10": -1.5}, {"member": "B", "note": "At 0.0 Å the guest lies 1.0 Å off the site, beside or over the vacancy, rather than in it. At 5.2 Å the guest lies 1.0 Å off the site, beside or over the vacancy, rather than in it.", "rev-vdW-DF2": -1.37, "RPBE": -1.22, "BEEF-vdW": -1.26, "r²SCAN+rVV10": -1.4}, {"member": "C", "note": "At 0.0 Å the guest lies 1.7 Å off the site, beside or over the vacancy, rather than in it. At 5.2 Å the guest lies 1.8 Å off the site, beside or over the vacancy, rather than in it.", "rev-vdW-DF2": -1.55, "RPBE": -1.34, "BEEF-vdW": -1.42, "r²SCAN+rVV10": -1.53}, {"member": "N", "note": "At 0.0 Å the guest lies 2.1 Å off the site, beside or over the vacancy, rather than in it. At 5.2 Å the guest lies 1.8 Å off the site, beside or over the vacancy, rather than in it. The state at 0.0 Å isn't the lowest that was found. A structure with the guest over 2.4 Å from the site lies 0.31 eV lower, in rev-vdW-DF2 on the structures' mesh, and such structures weren't sought for themselves. The state at 1.2 Å isn't the lowest that was found. A structure with one of the film's atoms moved by over 1.5 Å lies 0.77 eV lower, in rev-vdW-DF2 on the structures' mesh, and such structures weren't sought for themselves.", "rev-vdW-DF2": -2.11, "RPBE": -1.97, "BEEF-vdW": -2.04, "r²SCAN+rVV10": -2.14}, {"member": "O", "note": "At 0.0 Å the guest lies 1.8 Å off the site, beside or over the vacancy, rather than in it. At 5.2 Å the guest lies 0.9 Å off the site, beside or over the vacancy, rather than in it. The state at 1.2 Å isn't the lowest that was found. A structure with the guest over 2.4 Å from the site lies 0.05 eV lower, in rev-vdW-DF2 on the structures' mesh, and such structures weren't sought for themselves.", "rev-vdW-DF2": -2.35, "RPBE": -2.34, "BEEF-vdW": -2.26, "r²SCAN+rVV10": -2.32}, {"member": "Mg", "rev-vdW-DF2": -1.13, "RPBE": -0.8, "r²SCAN+rVV10": -1.11}, {"member": "Al", "note": "The state at 5.2 Å may be a magnet, as its test with spin gave no usable energy.", "RPBE": -0.22, "BEEF-vdW": -0.22}, {"member": "Si", "rev-vdW-DF2": -0.92, "BEEF-vdW": -0.72, "r²SCAN+rVV10": -0.95}, {"member": "P", "rev-vdW-DF2": -1.92, "RPBE": -1.81, "BEEF-vdW": -1.76, "r²SCAN+rVV10": -2.05}, {"member": "S", "rev-vdW-DF2": -2.49, "RPBE": -2.35, "BEEF-vdW": -2.31, "r²SCAN+rVV10": -2.62}, {"member": "Sc", "note": "The state at 5.2 Å may be a magnet, as its test with spin gave no usable energy.", "rev-vdW-DF2": -0.9, "RPBE": -0.69, "BEEF-vdW": -0.61, "r²SCAN+rVV10": -0.95}, {"member": "Ti", "rev-vdW-DF2": 0.02, "RPBE": 0.17, "BEEF-vdW": 0.19, "r²SCAN+rVV10": 0.03}, {"member": "Ni", "RPBE": -0.19, "r²SCAN+rVV10": -0.22}, {"member": "Cu", "rev-vdW-DF2": -0.61, "BEEF-vdW": -0.53, "r²SCAN+rVV10": -0.54}, {"member": "Zn", "note": "The state at 4.0 Å may be a magnet, as its test with spin gave no usable energy.", "RPBE": -0.72, "BEEF-vdW": -0.74}, {"member": "Ge", "rev-vdW-DF2": -1.38, "RPBE": -1.15, "BEEF-vdW": -1.15, "r²SCAN+rVV10": -1.33}, {"member": "As", "rev-vdW-DF2": -2.01, "RPBE": -1.84, "BEEF-vdW": -1.78, "r²SCAN+rVV10": -2.1}, {"member": "Zr", "rev-vdW-DF2": -0.61, "RPBE": -0.38, "r²SCAN+rVV10": -0.66}, {"member": "Nb", "rev-vdW-DF2": 0.2, "RPBE": 0.34, "BEEF-vdW": 0.41, "r²SCAN+rVV10": 0.16}, {"member": "Mo", "RPBE": 0.53, "r²SCAN+rVV10": 0.42}, {"member": "Ru", "rev-vdW-DF2": 0.37, "RPBE": 0.38, "BEEF-vdW": 0.39, "r²SCAN+rVV10": 0.36}, {"member": "Pd", "rev-vdW-DF2": -0.61, "RPBE": -0.61, "r²SCAN+rVV10": -0.63}, {"member": "Ag", "rev-vdW-DF2": -1.39, "RPBE": -1.38, "BEEF-vdW": -1.37, "r²SCAN+rVV10": -1.4}, {"member": "In", "rev-vdW-DF2": -1.79, "RPBE": -1.54, "BEEF-vdW": -1.5, "r²SCAN+rVV10": -1.73}, {"member": "Sn", "note": "The state at 5.2 Å may be a magnet, as its test with spin gave no usable energy.", "rev-vdW-DF2": -1.85, "RPBE": -1.55, "BEEF-vdW": -1.51, "r²SCAN+rVV10": -1.79}, {"member": "Sb", "rev-vdW-DF2": -2.19, "RPBE": -1.89, "BEEF-vdW": -1.81, "r²SCAN+rVV10": -2.19}, {"member": "I", "note": "At 0.0 Å the guest lies 1.5 Å off the site, beside or over the vacancy, rather than in it. The state at 0.0 Å isn't the lowest that was found. A structure with the guest over 2.4 Å from the site lies 0.21 eV lower, in rev-vdW-DF2 on the structures' mesh, and such structures weren't sought for themselves.", "rev-vdW-DF2": -3.94, "RPBE": -3.73, "BEEF-vdW": -3.64, "r²SCAN+rVV10": -4.21}, {"member": "Hf", "RPBE": -0.09, "BEEF-vdW": 0.02, "r²SCAN+rVV10": -0.27}, {"member": "Ta", "rev-vdW-DF2": 0.39, "RPBE": 0.53, "BEEF-vdW": 0.63, "r²SCAN+rVV10": 0.37}, {"member": "W", "RPBE": 0.76, "r²SCAN+rVV10": 0.66}, {"member": "Ir", "rev-vdW-DF2": 0.33, "RPBE": 0.32, "BEEF-vdW": 0.33, "r²SCAN+rVV10": 0.31}, {"member": "Pt", "note": "The state at 0.0 Å may be a magnet, as its test with spin gave no usable energy.", "rev-vdW-DF2": -0.31, "RPBE": -0.31, "BEEF-vdW": -0.31, "r²SCAN+rVV10": -0.33}]}]}